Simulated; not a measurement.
{"material": "amorphous As₄₀Ge₃₀Se₃₀", "nominal_atomic_percent": {"As": 40.0, "Ge": 30.0, "Se": 30.0}, "how_its_cells_were_made": "A learned potential (a NEP) cooled 6 melts of about 100 atoms (starting temperature 1200 K) at 0.7 K/ps, under 0.3 GPa, and another, PET-MAD, annealed them. VASP, in r²SCAN+rVV10 without spin, then relaxed each glass's atoms and volume at 0 K. The melts were cooled under a load, which was chosen to bring six trial glasses near their measured densities. So fast a quench leaves more disorder than a real glass has, and the composition may really crystallise or unmix.", "cells": 6, "density": {"method": "The volume that VASP's r²SCAN+rVV10 gave after the learned potential's quench.", "known_error": "It was about 4% under the measured density in 32 chalcogenide glasses and films.", "g_per_cm3": 4.69}, "thermal_conductivity": {"method": "Calculated by the harmonic theory of Allen and Feldman, in r²SCAN+rVV10 without spin, by our plane-wave PAW DFT code. That relaxed each cell's atoms again at its volume, to 0.003 eV/Å, and found its force constants by perturbation theory, at 300 eV and Γ. They were interpolated to 4×4×4 wavevectors, with the long-ranged forces of the Born charges. Those forces are left out in cell 2, where the filled and empty levels at that k-point, which may be a defect's, lie within 0.5 eV, and the levels there are smeared by 0.05 eV. A mode's diffusivity sums its couplings to the others by the heat flux, and we gave that sum's delta function a Gaussian's standard deviation of 0.44 to 0.48 meV, which is four spacings of the lower half of the modes. The modes have Bose–Einstein statistics, and the structure is frozen at every temperature. Anharmonicity, the long free paths of sound waves, any electrons' heat and a film's interfaces are left out.", "known_error": "It usually reads low, and it failed its check on changes. For about 35 chalcogenide glasses and films at room temperature, it gave a median of about 0.75 of the measured value, and 0.6 to 1.15 for eight in ten. Most bulk selenides read about 0.7, as did Ge₂Sb₂Te₅, the best-measured film, while one laboratory's films and two Te-rich glasses mostly read high. It followed the changes among bulk Ge–Ga–Se glasses, but among like tellurides it did worse than assuming none. Other temperatures are unchecked, and many such glasses soften or crystallise below 600 K.", "numerical_tests": "In tests on about ten chalcogenide cells, another k-point moved the value at 300 K by up to 4%, and the recommended 500 eV by about 1% at most. Leaving out the Born charges' forces lowered it by 2 to 6%. VASP's force constants, with our own sum, gave 7% more in one cell. Twice the atoms moved GeSe₂'s by −1 ± 3%.", "at_300_k_w_per_m_k": 0.185, "its_standard_error_over_the_cells": 0.006, "by_cell_at_300_k_w_per_m_k": {"1": 0.192, "2": 0.175, "3": 0.179, "4": 0.195, "5": 0.203, "6": 0.167}, "thermal_diffusivity_at_300_k_mm2_per_s": 0.126, "by_temperature_w_per_m_k": {"100 K": 0.163, "150 K": 0.176, "200 K": 0.181, "250 K": 0.184, "300 K": 0.185, "400 K": 0.187, "500 K": 0.188, "600 K": 0.188}}, "minimum_thermal_conductivity": {"method": "Cahill and Pohl's formula, for comparison, with the speeds of sound from Voigt's averages of VASP's r²SCAN+rVV10 elastic constants. For those a learned potential proposed how the ions follow a strain.", "known_error": "It reads high. For about 35 chalcogenides, the value at 300 K was a median 1.3 times the measured one, and 1.1 to 2.1 for eight in ten. Such cells' Young's moduli average about 14% under the measured ones, so the speeds are probably a little low.", "longitudinal_and_transverse_speeds_km_per_s": [2.84, 1.59], "at_300_k_w_per_m_k": 0.37, "at_high_temperature_w_per_m_k": 0.38}, "thermodynamics": {"method": "Our harmonic sums over the same r²SCAN+rVV10 modes of our DFT code, at constant volume.", "known_error": "They weren't checked against measurements. They leave out anharmonicity, expansion, the glass transition and the configurational entropy.", "heat_capacity_j_per_g_k": {"100 K": 0.22, "150 K": 0.269, "200 K": 0.292, "250 K": 0.305, "300 K": 0.312, "400 K": 0.32, "500 K": 0.324, "600 K": 0.326}, "vibrational_entropy_at_300_k_j_per_k_and_mole_of_atoms": 38.0, "zero_point_energy_mev_per_atom": 28.7}, "vibrations": {"method": "Our sums over the same harmonic r²SCAN+rVV10 modes and Allen–Feldman diffusivities of our DFT code, with the cells pooled. A participation ratio is 1 where all atoms share a mode's energy equally.", "known_error": "They weren't checked against measurements. In four cells of various glasses, VASP's wavenumbers agreed within about 5 cm⁻¹ (root mean square). So small a cell describes the lowest band poorly, and overstates a localised mode's participation ratio.", "columns": ["per cent of the modes", "their mean diffusivity in mm²/s", "per cent of the conductivity at 300 K", "their mean participation ratio at Γ", "per cent of the infrared intensity at Γ, by the Born charges of cells 1, 3, 4, 5 and 6"], "by_wavenumber_per_cm": {"0 to 20": [1.0, 0.81, 6.5, 0.26, 0.1], "20 to 40": [5.6, 0.376, 17.5, 0.44, 1.3], "40 to 60": [8.8, 0.274, 20.1, 0.45, 2.2], "60 to 80": [10.0, 0.211, 17.5, 0.46, 3.2], "80 to 100": [10.4, 0.165, 14.2, 0.5, 4.2], "100 to 120": [8.5, 0.129, 8.9, 0.47, 4.2], "120 to 140": [5.6, 0.085, 3.9, 0.36, 3.5], "140 to 160": [2.6, 0.039, 0.8, 0.15, 3.2], "160 to 180": [5.0, 0.036, 1.4, 0.19, 5.9], "180 to 200": [5.0, 0.027, 1.1, 0.14, 7.1], "200 to 220": [6.2, 0.03, 1.4, 0.16, 10.6], "220 to 240": [9.2, 0.03, 2.1, 0.2, 16.7], "240 to 260": [9.8, 0.033, 2.4, 0.22, 16.9], "260 to 280": [7.4, 0.028, 1.5, 0.16, 11.0], "280 to 300": [4.3, 0.018, 0.5, 0.1, 9.1], "300 to 320": [0.6, 0.004, 0.0, 0.04, 0.9]}}, "dielectric_response": {"method": "Perturbation theory in r²SCAN+rVV10 by our DFT code, on one shifted k-point, with the ions' part from the harmonic modes at Γ. One soft mode can dominate that part in a cell, so these are medians over cells 1, 3, 4, 5 and 6.", "known_error": "These weren't checked against measurements, and defect levels in a quenched cell's gap can inflate them. In 99 chalcogenide cells the electronic constant was a median 6% above that of a method in VASP, and the static one 9%. In cells 1, 3, 4, 5 and 6, the program warned that the k-points may be too few for this response.", "electronic_dielectric_constant": 11.5, "static_dielectric_constant": 15.9, "mean_born_charges_e": {"As": -0.13, "Ge": 1.91, "Se": -1.73}}, "run_times": ["r²SCAN+rVV10 relaxation, perturbation theory with a field and Allen–Feldman sums in our DFT code, 5 runs (100 atoms): 868 to 1,052 s each on 16 vCPUs (AMD EPYC).", "r²SCAN+rVV10 relaxation, perturbation theory and Allen–Feldman sums in our DFT code (100 atoms): 908 s on 16 vCPUs (AMD EPYC)."]}